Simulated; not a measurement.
{"title": "Co-reactant's ligand exchange, on GaN(10-10), with one NH₂ on each top Ga and one H on each top N: first GaCl₃ monomer binds at N–H and loses Cl as HCl; and in this step NH₃ replaces the grafted group's Cl with NH₂, releasing HCl", "sort": "co-reactant's ligand exchange", "process": "Steps of this sort occur in a co-reactant's half-cycle of atomic layer deposition. These molecules and this surface are one of many combinations that were calculated for comparison, and need not be a working process.", "equation": "N–GaCl₂* + NH₃ → N–GaCl(NH₂)* + HCl", "notation": "A star marks what is bound to the surface. The atoms before a grafted atom count the surface's hydrogens that its ligands have taken, and it may be bonded to more.", "surface": "GaN(10-10), with one NH₂ on each top Ga and one H on each top N, carrying the product of N–H* + GaCl₃ → N–GaCl₂* + HCl. Its Ga atom is bonded to one N and one NH₂ of the face's own", "molecules": ["GaCl₃, gallium trichloride", "NH₃, ammonia", "HCl, hydrogen chloride"], "series": [{"series": "on several surfaces: first GaCl₃ monomer binds at X–H and loses Cl as HCl; and in this step NH₃ replaces the grafted group's Cl with NH₂, releasing HCl", "what_changes": "the surface", "here": "GaN(10-10), with one NH₂ on each top Ga and one H on each top N"}, {"series": "on GaN(10-10), with one NH₂ on each top Ga and one H on each top N: first GaL₃ binds at N–H and loses L as HL; and in this step NH₃ replaces the grafted group's L with NH₂, releasing HL", "what_changes": "the ligand L", "here": "Cl"}], "method": {"slab": "The slab was cut from the bulk crystal, with 4 bilayers and the same ending on its back. That and the lowest 2 bilayers are held. The best arrangements from annealing with the learned potential PET-MAD-S were at most 0.01 eV lower in DFT. The cell has r²SCAN+rVV10's own lattice constants. For this record DFT relaxed all but the 72 held atoms of the slab's 146 (Ga₄₉N₆₀H₃₅Cl₂), in a periodic cell of 10.85 by 10.35 Å at 118° (0.99 nm²) that is 30 Å high. Any DFT that went into making the slab beforehand, as for its lattice constants, was done in our DFT code, another plane-wave PAW code.", "dft": "Plane-wave PAW DFT in VASP 6.6.1, with a cutoff of 500 eV, the Γ point alone, Gaussian smearing of 0.01 eV and a dipole correction. Each gas is one molecule in a box, at the same cutoff. The PAW datasets are VASP's Cl_h, Ga_d, H_GW and N_GW_new, whose projectors are applied in real space on slabs. Structures were converged on r²SCAN+rVV10's own forces, to 0.03 eV/Å unless a doubt says otherwise, by our optimiser, in which a learned potential only chooses the next point. Each energy is then a single point from a fresh start, with its total moment held at a whole number. Where a closed shell on a slab had orbitals that polarise easily, or a narrow gap, a start with opposed moments was tried too, and a triplet if that won, if the gap was narrow or, in r²SCAN+rVV10, if one atom had filled and empty levels close together. A molecule with a small gap was tried at other total moments. Other methods began from r²SCAN+rVV10's moments, and on a slab kept an open shell's total. The lowest state is given, and that search can miss a lower one. The values in HSE06-D3(BJ), rev-vdW-DF2 and RPBE are such single points on r²SCAN+rVV10's structures, and not those methods' own minima or saddles. RPBE has no dispersion term, so can put a state that dispersion binds, as it does a large adsorbed molecule, far too high. Short launches in RPBE start each run, seed its spins, and print the charges of r²SCAN+rVV10's orbitals, which they then hold still. Their energies and forces, of which VASP can warn, aren't used.", "search": "Paths were searched with the potential PET-MAD (PET-MAD-S 1.6, learned from r²SCAN without spin), with D3(BJ) added. From 6 choices of reacting atoms it relaxed 197 poses with the bonds half made, tried to climb from 13 of them to saddles, and drove the bonds from 20 other starts, and found 19 paths, repeats included. The choices were of these sorts: at the grafted Ga, with the molecule's hydrogen going straight to the Cl; at the grafted Ga, with the proton brought to an NH₂ bonded to one Ga. A second learned potential made 130 further searches for saddles and relaxed 200 poses of the adsorbed gas. The path that is given began as the second potential's proposal. 5 of the lowest paths were then tried in DFT. The record gives one that runs downhill from the gas if there is one, and otherwise the lowest, preferring those without side reactions. Each saddle has a negative curvature in DFT, and was followed down on both sides. A lower path, or another reaction altogether, may exist. Any barrier between the gas and the path's start wasn't searched for in DFT.", "zero_point_terms": "They are harmonic, from the vibrations of 15 atoms at and around the reacting bonds, with all the others held. Each is for r²SCAN+rVV10's own states, and needn't suit a method whose value is between others. DFT's are from central differences of 0.03 Å, which soften the turning of an X–H, so that a free H₂'s or HF's reads up to about 200i cm⁻¹. "}, "known_errors": ["This sort of step missed our check against measurements. Against 4 measured apparent activation energies, of silanes with silica's OH and of water with Al–CH₃, with zero-point terms added, r²SCAN+rVV10 was off by 0.27 eV on average (31% of their mean size), and too low in 2. On the same structures the error was 0.26 eV (30%) in HSE06-D3(BJ), 0.28 eV (33%) in rev-vdW-DF2, 0.48 eV (56%) in RPBE. Of 5 differences over 0.3 eV between those cases, r²SCAN+rVV10 had the right sign in 3, and was off by 0.45 eV (55%) on average. One reference was measured in supercritical CO₂, and one is our slope through two measured rates. No barrier of a metal precursor, or on a nitride, was checked. As a rough test of energies, one molecule's ligand exchanges in r²SCAN+rVV10 released this share of a whole cycle's measured heat, which includes the film's condensation: 72% for Al₂O₃. These checks, and any counts of repeated searches, are from calculations in our DFT code, another code. On our DFT code's structures for 81 cases, VASP's barriers and energies differed from that code's by a mean 0.016 eV in r²SCAN+rVV10 (1.4% of their mean size), by 0.009 eV or less in HSE06-D3(BJ) and RPBE (under 1%), and by 0.031 eV in rev-vdW-DF2 (3%). In the 38 quickest of 64 cases that were repeated whole, r²SCAN+rVV10's values differed by a median 0.013 eV (1%). But three of those searches ended with another path or site, and had values up to fourfold, or 1.5 eV, apart.", "In 97 random steps of this kind, searched with one potential, a second search with twice the tries found a path more than 0.1 eV lower, or one with no barrier, in 16, where barriers averaged 0.9 eV. Three slower ones hadn't ended, and neither search can find a mechanism that wasn't among its routes.", "In our DFT code, a finer k-mesh moved barriers and reaction energies by under 0.01 eV on average (under 1%), and by 0.17 eV at most.", "Energies are electronic ones, extrapolated to no smearing, with no zero-point, thermal or entropy terms and no spin–orbit coupling. They hold for this slab and coverage, and the slab's size wasn't varied for this case."], "doubts": ["Some of these results are doubtful; see the notes after them."], "reacting_bonds": {"site_and_mechanism": "at the grafted Ga, with the proton brought to an NH₂ bonded to one Ga (as the search began, since a pair that it drew together doesn't meet on the path)", "bonds_to_form": ["Ga144–N147"], "bonds_to_break": ["N147–H148", "Ga144–Cl145"], "pairs_that_the_search_drew_together": ["H148–Cl145", "H148–N112"]}, "outcome": "Three saddles were found on the path. The path's largest rise is from the path's end to the products apart.", "values": [{"quantity": "barrier", "definition": "The energy of saddle 1 less that of the adsorbed complex. It's the path's largest rise from a minimum to a later saddle. The path itself starts 0.69 eV above the latter, and no barrier between those two was calculated.", "eV": {"r²SCAN+rVV10": 0.72, "HSE06-D3(BJ)": 0.81, "rev-vdW-DF2": 0.71, "RPBE": 0.8}, "agreement": "The slab's 3 methods with dispersion span 0.10 eV, or 14% of r²SCAN+rVV10's value.", "zero_point_term_to_add_eV": {"r²SCAN+rVV10": 0.05}}, {"quantity": "saddle's energy from the gas", "definition": "The energy of saddle 1 less that of the reactants apart. It's negative where the saddle lies below the gas's level.", "eV": {"r²SCAN+rVV10": 0.24, "HSE06-D3(BJ)": 0.34, "rev-vdW-DF2": 0.28, "RPBE": 0.74}, "agreement": "The slab's 3 methods with dispersion agree on the sign, and span 0.10 eV, or 42% of r²SCAN+rVV10's value. RPBE, without dispersion, has the same sign as r²SCAN+rVV10.", "zero_point_term_to_add_eV": {"r²SCAN+rVV10": 0.13}}, {"quantity": "reverse barrier", "definition": "The energy of saddle 1 less that of the path's end. It's the largest such rise on the way back from the path's end. In RPBE, another of the path's saddles or minima gives a larger value, which is the one given.", "eV": {"r²SCAN+rVV10": 0.77, "HSE06-D3(BJ)": 0.85, "rev-vdW-DF2": 0.75, "RPBE": 0.6}, "agreement": "The slab's 3 methods with dispersion span 0.10 eV, or 13% of r²SCAN+rVV10's value.", "zero_point_term_to_add_eV": {"r²SCAN+rVV10": 0.01}}, {"quantity": "largest rise", "definition": "Each method's own largest rise from one state to a later one, between the reactants and the products, among the states that it calculated. In r²SCAN+rVV10 it's from the path's end to the products apart.", "eV": {"HSE06-D3(BJ)": 1.62, "rev-vdW-DF2": 1.49, "RPBE": 1.08}, "zero_point_term_to_add_eV": {"r²SCAN+rVV10": -0.2}}, {"quantity": "adsorption energy", "definition": "The energy of the adsorbed complex less that of the reactants apart. It's negative where the gas binds, before it reacts. Only places near the reacting sites were searched.", "eV": {"r²SCAN+rVV10": -0.48, "HSE06-D3(BJ)": -0.48, "rev-vdW-DF2": -0.43, "RPBE": -0.06}, "agreement": "The slab's 3 methods with dispersion agree on the sign, and span 0.05 eV, or 10% of r²SCAN+rVV10's value. RPBE, without dispersion, has the same sign as r²SCAN+rVV10.", "zero_point_term_to_add_eV": {"r²SCAN+rVV10": 0.08}}, {"quantity": "reaction energy", "definition": "The energy of the products apart less that of the reactants apart. It's negative where the step releases energy. The surface after was relaxed from this path's end, and may not be in its lowest form.", "eV": {"r²SCAN+rVV10": 1.07, "HSE06-D3(BJ)": 1.11, "rev-vdW-DF2": 1.02, "RPBE": 1.02}, "agreement": "The slab's 3 methods with dispersion agree on the sign, and span 0.09 eV, or 8% of r²SCAN+rVV10's value. RPBE, without dispersion, has the same sign as r²SCAN+rVV10.", "zero_point_term_to_add_eV": {"r²SCAN+rVV10": -0.07}}, {"quantity": "reaction energy to the lowest product found", "definition": "The same equation's energy, to the lowest product of a separate search over sites and conformers, which a learned potential proposed and DFT relaxed. No path to that product was calculated. This case's series take this value. Its route or site, before it relaxed: at the grafted Ga, with the molecule's hydrogen going straight to the Cl. In it Ga144 is bonded to N147, N96, N109 and Cl145; N147 is bonded to H150, H149 and Ga144.", "eV": {"r²SCAN+rVV10": 0.99, "HSE06-D3(BJ)": 1.02, "rev-vdW-DF2": 0.95, "RPBE": 0.97}, "agreement": "The slab's 3 methods with dispersion agree on the sign, and span 0.07 eV, or 7% of r²SCAN+rVV10's value. RPBE, without dispersion, has the same sign as r²SCAN+rVV10."}, {"quantity": "reaction energy before anything leaves", "definition": "The energy of the path's end less that of the reactants apart. At the path's end the acid is a salt, with its proton on N112, 4.6 Å from the halide.", "eV": {"r²SCAN+rVV10": -0.53, "HSE06-D3(BJ)": -0.51, "rev-vdW-DF2": -0.47, "RPBE": 0.18}, "agreement": "The slab's 3 methods with dispersion agree on the sign, and span 0.06 eV, or 11% of r²SCAN+rVV10's value. RPBE, without dispersion, has the opposite sign to r²SCAN+rVV10.", "zero_point_term_to_add_eV": {"r²SCAN+rVV10": 0.12}}, {"quantity": "desorption energy of what leaves", "definition": "The energy of the products apart less that of the path's end. It includes the surface's relaxation afterwards, and no barrier to it was searched for. At the path's end the acid is a salt, with its proton on N112, 4.6 Å from the halide.", "eV": {"HSE06-D3(BJ)": 1.62, "rev-vdW-DF2": 1.49, "RPBE": 0.84}, "zero_point_term_to_add_eV": {"r²SCAN+rVV10": -0.2}}], "rate_constants": {"about": "log₁₀ of rates in s⁻¹ over one saddle at one site, by harmonic transition-state theory. Each takes its method's energies, and r²SCAN+rVV10's quantum vibrations of the atoms that the zero-point terms cover, with those under 50 cm⁻¹ raised to that. The spread is that of the methods with dispersion. It isn't the whole error, since tunnelling, other paths, anharmonic motion and the other atoms' entropy are left out. None is given where a barrier is too low for the theory, or from a molecule that the method binds by under 3kT. They haven't been checked against measurements, and aren't rates of growth or etching.", "tables": [{"of": "From the gas over saddle 1. It's for a free site and an ideal gas at 1 Torr, and holds while adsorbed molecules mostly desorb again. None is given where they would mostly fill the site. The products lie above this saddle, so the whole step can be far slower.", "rates": [{"celsius": 100, "log10_per_second": {"r²SCAN+rVV10": -2.9, "HSE06-D3(BJ)": -4.3, "rev-vdW-DF2": -3.5, "RPBE": -9.7}, "spread_in_decades": 1.4}, {"celsius": 200, "log10_per_second": {"r²SCAN+rVV10": -2.0, "HSE06-D3(BJ)": -3.0, "rev-vdW-DF2": -2.4, "RPBE": -7.3}, "spread_in_decades": 1.0}, {"celsius": 300, "log10_per_second": {"r²SCAN+rVV10": -1.3, "HSE06-D3(BJ)": -2.2, "rev-vdW-DF2": -1.7, "RPBE": -5.7}, "spread_in_decades": 0.9}, {"celsius": 400, "log10_per_second": {"r²SCAN+rVV10": -0.8, "rev-vdW-DF2": -1.1, "RPBE": -4.6}, "spread_in_decades": 0.8}]}, {"of": "From the adsorbed complex over saddle 1. The molecule can desorb instead, so this doesn't rank gases by how readily they react. The products lie above this saddle, so the whole step can be far slower.", "rates": [{"celsius": 100, "log10_per_second": {"r²SCAN+rVV10": 1.3, "HSE06-D3(BJ)": 0.0, "rev-vdW-DF2": 1.4, "RPBE": null}, "spread_in_decades": 1.4}, {"celsius": 200, "log10_per_second": {"r²SCAN+rVV10": 3.4, "HSE06-D3(BJ)": 2.4, "rev-vdW-DF2": 3.5, "RPBE": null}, "spread_in_decades": 1.1}, {"celsius": 300, "log10_per_second": {"r²SCAN+rVV10": 4.8, "HSE06-D3(BJ)": 4.0, "rev-vdW-DF2": 4.9, "RPBE": null}, "spread_in_decades": 0.9}, {"celsius": 400, "log10_per_second": {"r²SCAN+rVV10": 5.8, "HSE06-D3(BJ)": 5.1, "rev-vdW-DF2": 5.8, "RPBE": null}, "spread_in_decades": 0.7}]}, {"of": "Backwards from the path's end over saddle 1. The molecule can desorb instead, so this doesn't rank gases by how readily they react. In RPBE another saddle or minimum gives a larger rise, so there the step is probably slower.", "rates": [{"celsius": 100, "log10_per_second": {"r²SCAN+rVV10": 2.5, "HSE06-D3(BJ)": 1.4, "rev-vdW-DF2": 2.7, "RPBE": 5.3}, "spread_in_decades": 1.3}, {"celsius": 200, "log10_per_second": {"r²SCAN+rVV10": 4.8, "HSE06-D3(BJ)": 3.9, "rev-vdW-DF2": 5.0, "RPBE": 7.0}, "spread_in_decades": 1.1}, {"celsius": 300, "log10_per_second": {"r²SCAN+rVV10": 6.3, "HSE06-D3(BJ)": 5.6, "rev-vdW-DF2": 6.5, "RPBE": 8.2}, "spread_in_decades": 0.9}, {"celsius": 400, "log10_per_second": {"r²SCAN+rVV10": 7.4, "HSE06-D3(BJ)": 6.8, "rev-vdW-DF2": 7.5, "RPBE": 9.0}, "spread_in_decades": 0.7}]}]}, "notes": ["HSE06-D3(BJ)'s exact exchange is on VASP's coarser grid (PRECFOCK = Fast). "], "states": {"about": "All of these are r²SCAN+rVV10's, unless a key names another method. An atom's number is its place in the cell, and a bonded neighbour is any atom within about 1.3 times the sum of the covalent radii, which at a saddle can be a mere contact. Energies count from the surface before the step, with any arriving gas far away. An imaginary wavenumber is from DFT's curvature along a direction that the optimiser's model gave, so its size is roughly a lower limit. Stiff vibrations are the harmonic ones above 1300 cm⁻¹, of the atoms around the reacting bonds alone. A slab's gap and edges are those of the whole thin slab at its k-points, surface states and underside included, so they aren't the material's own. Where a molecule has no bound empty level, its LUMO is a state of its box. The dipole is the whole cell's, and is positive where its positive end is on top. Bader's charges are from VASP's smooth valence density, in basins that critic2 found, and in tests lay up to 0.23 e from those of our DFT code (about 6% of Si's, and 10% of H's). ", "in_order": [{"state": "the surface before the step", "is": "a minimum", "lengths_Å": {"Ga144–Cl145": 2.2}, "stiff_vibrations_per_cm": [1472, 1565, 3204, 3300, 3440, 3524], "bonded_neighbours_Å": {"N112": "H113 1.02, H114 1.02, Ga90 1.89", "Ga144": "N96 1.92, N109 1.94, Cl145 2.20, Cl146 2.20", "Cl145": "Ga144 2.20"}, "bader_charges_e": {"N112": -1.42, "Ga144": 1.63, "Cl145": -0.63}, "gap_eV": {"r²SCAN+rVV10": 2.57, "HSE06-D3(BJ)": 3.58}, "band_edges_from_the_vacuum_eV": {"r²SCAN+rVV10": {"highest_filled": -5.79, "lowest_empty": -3.22}, "HSE06-D3(BJ)": {"highest_filled": -6.44, "lowest_empty": -2.86}}, "dipole_e_Å": -0.08}, {"state": "the arriving gas", "is": "a molecule of NH₃", "lengths_Å": {"N147–H148": 1.01}, "stiff_vibrations_per_cm": [1663, 1665, 3449, 3570, 3574], "bonded_neighbours_Å": {"N147": "H149 1.01, H148 1.01, H150 1.01", "H148": "N147 1.01"}, "bader_charges_e": {"N147": -1.23, "H148": 0.41}, "homo_lumo_gap_eV": {"r²SCAN+rVV10": 6.21, "HSE06-D3(BJ)": 6.75}}, {"state": "the adsorbed complex", "is": "a minimum off the path, the lowest that was found with the gas whole, which may lie at another site", "energy_eV": -0.48, "lengths_Å": {"N147–H148": 1.02, "H150–N112": 2.18, "N147–H104": 2.24}, "bonded_neighbours_Å": {"H104": "N103 1.02", "N112": "H113 1.02, H114 1.02, Ga90 1.90", "N147": "H149 1.02, H148 1.02, H150 1.03", "H148": "N147 1.02", "H150": "N147 1.03"}, "bader_charges_e": {"H104": 0.43, "N112": -1.4, "N147": -1.3, "H148": 0.42, "H150": 0.46, "sum over the atoms from the gas": 0.01}, "gap_eV": {"r²SCAN+rVV10": 2.57, "HSE06-D3(BJ)": 3.58}, "dipole_e_Å": 0.04}, {"state": "the path's start", "is": "a minimum", "energy_eV": 0.21, "lengths_Å": {"Ga144–N147": 2.21, "N147–H148": 1.02, "Ga144–Cl145": 2.49, "H148–Cl145": 3.01, "H148–N112": 3.15}, "other_bonds_since_the_reactants": "N112–Ga144 formed"}, {"state": "saddle 1", "is": "a saddle", "energy_eV": 0.24, "lengths_Å": {"Ga144–N147": 2.14, "N147–H148": 1.02, "Ga144–Cl145": 2.87, "H148–Cl145": 2.92, "H148–N112": 3.0}, "angles_deg": {"H148–N147–Ga144": 109, "Cl145–Ga144–N147": 67}, "bonded_neighbours_Å": {"N112": "H113 1.02, H114 1.02, Ga90 1.98, Ga144 2.11", "Ga144": "N96 2.03, N109 2.06, N112 2.11, N147 2.14, Cl146 2.41", "Cl145": "none", "N147": "H148 1.02, H150 1.02, H149 1.02, Ga144 2.14", "H148": "N147 1.02"}, "bader_charges_e": {"N112": -1.41, "Ga144": 1.73, "Cl145": -0.76, "N147": -1.28, "H148": 0.45}, "gap_eV": {"r²SCAN+rVV10": 2.54, "HSE06-D3(BJ)": 3.54}, "dipole_e_Å": 0.38}, {"state": "intermediate 1", "is": "a minimum", "energy_eV": -0.42, "lengths_Å": {"Ga144–N147": 2.03, "N147–H148": 1.02, "Ga144–Cl145": 4.58, "H148–Cl145": 3.52, "H148–N112": 2.76}, "other_bonds_since_the_reactants": "N112–Ga144 formed"}, {"state": "saddle 2", "is": "a saddle", "energy_eV": -0.38, "lengths_Å": {"Ga144–N147": 2.0, "N147–H148": 1.02, "Ga144–Cl145": 4.57, "H148–Cl145": 3.49, "H148–N112": 2.58}, "angles_deg": {"H148–N147–Ga144": 105, "Cl145–Ga144–N147": 33}, "bonded_neighbours_Å": {"N112": "H114 1.02, H113 1.02, Ga90 1.90", "Ga144": "N96 1.92, N147 2.00, N109 2.01, Cl146 2.23", "Cl145": "none", "N147": "H148 1.02, H150 1.02, H149 1.05, Ga144 2.00", "H148": "N147 1.02"}, "bader_charges_e": {"N112": -1.45, "Ga144": 1.68, "Cl145": -0.77, "N147": -1.32, "H148": 0.47}, "gap_eV": {"r²SCAN+rVV10": 2.56, "HSE06-D3(BJ)": 3.57}, "dipole_e_Å": 0.02}, {"state": "intermediate 2", "is": "a minimum", "energy_eV": -0.51, "lengths_Å": {"Ga144–N147": 1.96, "N147–H148": 1.05, "Ga144–Cl145": 4.56, "H148–Cl145": 3.65, "H148–N112": 1.85}, "bonded_neighbours_Å": {"N112": "H114 1.02, H113 1.02, Ga90 1.91", "Ga144": "N96 1.91, N109 1.93, N147 1.96, Cl146 2.22", "Cl145": "none", "N147": "H150 1.02, H149 1.04, H148 1.05, Ga144 1.96", "H148": "N147 1.05"}, "bader_charges_e": {"N112": -1.43, "Ga144": 1.65, "Cl145": -0.77, "N147": -1.41, "H148": 0.53}, "gap_eV": {"r²SCAN+rVV10": 2.57, "HSE06-D3(BJ)": 3.58}, "dipole_e_Å": -0.08}, {"state": "saddle 3", "is": "a saddle", "energy_eV": -0.37, "lengths_Å": {"Ga144–N147": 1.91, "N147–H148": 1.29, "Ga144–Cl145": 4.54, "H148–Cl145": 4.04, "H148–N112": 1.32}, "angles_deg": {"H148–N147–Ga144": 94, "Cl145–Ga144–N147": 38}, "imaginary_wavenumber_per_cm": 967, "bonded_neighbours_Å": {"N112": "H114 1.02, H113 1.03, H148 1.32, Ga90 1.94", "Ga144": "N147 1.91, N109 1.93, N96 1.93, Cl146 2.23", "Cl145": "none", "N147": "H150 1.02, H149 1.03, H148 1.29, Ga144 1.91", "H148": "N147 1.29, N112 1.32"}, "bader_charges_e": {"N112": -1.4, "Ga144": 1.65, "Cl145": -0.78, "N147": -1.41, "H148": 0.51}, "gap_eV": {"r²SCAN+rVV10": 2.57, "HSE06-D3(BJ)": 3.58}, "dipole_e_Å": -0.19}, {"state": "the path's end", "is": "a minimum", "energy_eV": -0.53, "lengths_Å": {"Ga144–N147": 1.87, "N147–H148": 1.82, "Ga144–Cl145": 4.59, "H148–Cl145": 4.6, "H148–N112": 1.05}, "bonded_neighbours_Å": {"N112": "H114 1.02, H113 1.05, H148 1.05, Ga90 1.99", "Ga144": "N147 1.87, N109 1.95, N96 1.96, Cl146 2.24", "Cl145": "none", "N147": "H150 1.02, H149 1.02, Ga144 1.87", "H148": "N112 1.05"}, "bader_charges_e": {"N112": -1.4, "Ga144": 1.64, "Cl145": -0.77, "N147": -1.43, "H148": 0.52}, "gap_eV": {"r²SCAN+rVV10": 2.57, "HSE06-D3(BJ)": 3.58}, "dipole_e_Å": -0.29}, {"state": "the surface after the step", "is": "a minimum", "lengths_Å": {"Ga144–N147": 1.89}, "bonded_neighbours_Å": {"N112": "H113 1.01, H114 1.02, Ga90 1.89", "Ga144": "N147 1.89, N96 1.93, N109 1.95, Cl146 2.24", "N147": "H150 1.02, H149 1.02, Ga144 1.89"}, "bader_charges_e": {"N112": -1.43, "Ga144": 1.64, "N147": -1.34}, "gap_eV": {"r²SCAN+rVV10": 2.56, "HSE06-D3(BJ)": 3.57}, "band_edges_from_the_vacuum_eV": {"r²SCAN+rVV10": {"highest_filled": -5.32, "lowest_empty": -2.76}, "HSE06-D3(BJ)": {"highest_filled": -5.98, "lowest_empty": -2.41}}, "dipole_e_Å": 0.18}, {"state": "the leaving gas", "is": "a molecule of HCl", "lengths_Å": {"H148–Cl145": 1.28}, "stiff_vibrations_per_cm": [2975], "bonded_neighbours_Å": {"Cl145": "H148 1.28", "H148": "Cl145 1.28"}, "bader_charges_e": {"Cl145": -0.29, "H148": 0.29}, "homo_lumo_gap_eV": {"r²SCAN+rVV10": 7.79, "HSE06-D3(BJ)": 8.31}}]}, "structures": {"about": "Positions in Å of the reacting groups and the atoms that hold them, with the vacuum along +z. The slab is periodic in its plane, so two bonded atoms may be printed a cell apart. The minima and saddles are r²SCAN+rVV10's.", "the path's start": "Ga90 5.72 6.12 17.56; N96 4.80 7.82 17.59; N109 3.70 9.84 19.40; N112 5.70 6.16 19.54; H113 5.18 5.38 19.95; H114 6.63 6.17 19.95; Ga144 4.67 8.03 19.63; Cl145 6.85 8.98 20.39; Cl146 2.69 6.73 20.39; N147 4.52 8.34 21.81; H148 4.99 7.56 22.27; H149 4.99 9.19 22.09; H150 3.55 8.33 22.11", "saddle 1": "Ga90 5.72 6.13 17.55; N96 4.79 7.82 17.58; N109 3.73 9.85 19.39; N112 5.78 6.23 19.53; H113 5.32 5.45 20.01; H114 6.74 6.28 19.88; Ga144 4.66 8.02 19.60; Cl145 7.14 9.16 20.49; Cl146 2.76 6.77 20.40; N147 4.73 8.35 21.71; H148 5.28 7.62 22.14; H149 5.20 9.23 21.91; H150 3.79 8.32 22.10", "saddle 2": "Ga90 5.76 6.06 17.55; N96 4.81 7.78 17.56; N109 3.69 9.94 19.34; N112 5.94 5.94 19.43; H113 5.37 5.18 19.81; H114 6.91 5.79 19.73; Ga144 4.58 8.14 19.43; Cl145 8.60 10.01 20.53; Cl146 3.12 7.04 20.70; N147 5.89 8.58 20.87; H148 6.10 7.69 21.31; H149 6.81 9.05 20.65; H150 5.44 9.18 21.55", "saddle 3": "Ga90 5.76 6.06 17.56; N96 4.80 7.77 17.61; N109 3.64 10.08 19.36; N112 6.18 5.64 19.41; H113 5.50 4.96 19.77; H114 7.13 5.30 19.54; Ga144 4.47 8.33 19.43; Cl145 8.56 10.02 20.45; Cl146 3.07 7.03 20.59; N147 6.01 8.00 20.51; H148 6.17 6.79 20.07; H149 6.82 8.63 20.43; H150 5.75 7.98 21.49", "the path's end": "Ga90 5.74 6.08 17.52; N96 4.81 7.78 17.62; N109 3.64 10.08 19.35; N112 6.08 5.50 19.39; H113 5.31 4.83 19.64; H114 7.01 5.11 19.54; Ga144 4.54 8.36 19.47; Cl145 8.68 10.13 20.38; Cl146 3.11 7.05 20.58; N147 6.06 8.11 20.52; H148 6.06 6.36 20.00; H149 6.83 8.78 20.43; H150 5.79 8.13 21.50"}, "notes_on_the_results": {"doubts": ["The path's start lies 0.69 eV above the adsorbed complex. No path up to it was converged, so a higher saddle may lie there. Or a much easier way may start from that complex."]}, "run_times": ["search for the lowest product with the learned potential PET-MAD and D3(BJ), 2 runs (148 to 150 atoms): 433 to 672 s each on 16 vCPUs (AMD EPYC).", "first guesses at the step's saddles with the learned potential PET-MAD and D3(BJ), 2 runs (148 to 150 atoms): 421 to 520 s each on 16 vCPUs (AMD EPYC).", "relaxations with a learned potential, and not DFT, 3 runs (146 to 150 atoms): 31 to 54 s each on one shared H100.", "checks of the proposed structures with the learned potential PET-MAD and D3(BJ), 3 runs (148 to 150 atoms): 24 to 268 s each on 8 vCPUs (AMD EPYC, Intel Xeon).", "r²SCAN+rVV10 relaxation in VASP, with the learned potential PET-MAD choosing the steps, 15 runs (144 to 150 atoms): 496 to 1,651 s each on 32 vCPUs (AMD EPYC, Intel Xeon).", "r²SCAN+rVV10 single point in VASP, after a rough start in RPBE, 22 runs (144 to 150 atoms): 350 to 812 s each on 32 vCPUs (AMD EPYC, Intel Xeon).", "r²SCAN+rVV10 relaxation of a molecule in VASP, with the learned potential PET-MAD choosing the steps, 3 runs (2 to 4 atoms): 80 to 239 s each on 8 vCPUs (AMD EPYC, Intel Xeon).", "r²SCAN+rVV10 single point of a molecule in VASP, after a rough start in RPBE, 3 runs (2 to 4 atoms): 104 to 196 s each on 8 vCPUs (AMD EPYC, Intel Xeon).", "relaxations with the learned potential PET-MAD and D3(BJ), 2 runs (146 to 148 atoms): 108 to 118 s each on 16 vCPUs (AMD EPYC).", "search for the step's paths with the learned potential PET-MAD and D3(BJ) (150 atoms): 7,576 s on 16 vCPUs (AMD EPYC).", "searches for saddles and their ends with a learned potential, and not DFT, 3 runs (150 atoms): 6 to 178 s each on one shared H100.", "turning groups about their bonds, with no energies: 4 s on 4 vCPUs (AMD EPYC).", "r²SCAN+rVV10 search for saddles and their ends in VASP, with the learned potential PET-MAD choosing the steps (150 atoms): 23,321 s on 32 vCPUs (Intel Xeon).", "rev-vdW-DF2 single point in VASP, after a rough start in RPBE, 9 runs (146 to 150 atoms): 297 to 518 s each on 16 vCPUs (AMD EPYC, Intel Xeon).", "RPBE single point in VASP, after a rough start in RPBE, 9 runs (146 to 150 atoms): 238 to 630 s each on 16 vCPUs (AMD EPYC, Intel Xeon).", "HSE06-D3(BJ) single point in VASP, after a rough start in RPBE, 9 runs (146 to 150 atoms): 583 to 915 s each on 32 vCPUs (AMD EPYC, Intel Xeon).", "rev-vdW-DF2 single point of a molecule in VASP, after a rough start in RPBE, 2 runs (2 to 4 atoms): 33 to 48 s each on 8 vCPUs (AMD EPYC, Intel Xeon).", "RPBE single point of a molecule in VASP, after a rough start in RPBE, 2 runs (2 to 4 atoms): 15 to 35 s each on 8 vCPUs (Intel Xeon).", "HSE06-D3(BJ) single point of a molecule in VASP, after a rough start in RPBE, 2 runs (2 to 4 atoms): 26 to 29 s each on 8 vCPUs (AMD EPYC, Intel Xeon).", "r²SCAN+rVV10 force constants by finite differences in VASP, 8 runs (146 to 150 atoms): 8,184 to 13,363 s each on 32 vCPUs (AMD EPYC, Intel Xeon).", "r²SCAN+rVV10 force constants by finite differences in VASP, 2 runs (2 to 4 atoms): 200 to 578 s each on 8 vCPUs (AMD EPYC, Intel Xeon)."]}